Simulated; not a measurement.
{"formula": "CsK2", "space_group": "P6_3/mmc", "property": "surface energy and work function", "of": {"face": "(1 0 -1 1)", "terminations": ["2 K, with K at 0.57 Å beneath it as cut", "Cs, with Cs at 1.18 Å and K at 1.29 Å beneath it as cut"]}, "method": {"name": "r²SCAN on a slab", "program": "dft", "known_error": "In our r²SCAN tests, work functions were 0.2 eV too low on average and up to 0.7 (37 faces of 16 crystals), and five elements' mean surface energies within 21% of measurement; compounds' are untested."}, "notes": ["The surface stress is rough: in our test on one face of a metal, it went from 0.8 to 1.9 N/m with the mesh and the thickness.", "The cut breaks 4.4 K–K (4.55 to 4.66 Å) and 1.9 Cs–Cs (5.64 Å) bonds per nm², for the two new faces together.", "The slab's two sides differ, so its energy and stress are their means, and any pair of numbers is in the order of the terminations.", "The slab is bare and stoichiometric. A learned potential (PET-OMat) chose its cut and starting positions, from which r²SCAN relaxed it, with its middle held. A reconstruction may have been missed, and no other thickness was tried."], "caution": "Some of these results are doubtful; see the notes after them.", "structure": {"cell": {"a": 9.207, "c": 15.131}, "sites": [["Cs", "4f", "1/3", "2/3", 0.0623], ["K", "2a", 0, 0, 0], ["K", "6h", 0.8312, 0.6624, 0.25]], "relaxed_in": "r²SCAN", "starting_structure": "a measured one from the Crystallography Open Database", "slab": {"atoms": 24, "thickness_A": 14.1, "surface_cell": {"a": 9.21, "b": 17.71, "gamma": 74.9}}}, "values": {"mean_surface_energy_J_per_m2": 0.11, "work_function_eV": [2.23, 2.02], "mean_tensile_surface_stress_averaged_over_directions_N_per_m": 0.0, "outer_atoms_move_out_from_slab_middle_A": [{"K": -0.12}, {"Cs": -0.29}]}, "ground_state": {"method": "r²SCAN", "program": "dft", "energy_above_hull_meV_per_atom": 1, "magnetic_order": "none"}, "notes_on_the_results": {"notes": ["The surface energy is so low that long-range dispersion forces, which r²SCAN lacks, may add much to it.", "The atoms of so soft a crystal can stay where the learned potential left them, with forces under the limit, so the outer atoms' moves are unsure.", "Another cut of this face gives 0.11 J/m², as the mean of its two sides.", "Another cut of this face gives 0.11 J/m².", "The remaining notes are on the crystal's structure and ground state.", "Its volume ends 6% larger than in the measured structure from which it began, which is beyond the usual error."]}, "run_times": {"this_property": ["The learned potential PET-OMat, first guess at the structure, which DFT may not use (12 atoms): 8 s on 4 vCPUs (AMD EPYC).", "The learned potential PET-OMat, screening and relaxations of candidate slabs, 3 runs (at most 112 atoms): from 25 s (1 face) to 2.8 min (12 faces) on 16 vCPUs (AMD EPYC), summing to 3.9 min.", "r²SCAN relaxation in a fixed cell, 8 runs (cell with vacuum, 4 steps): from 24 s (12 atoms, 16 k-points) to 4.8 min (48 atoms, 6 k-points) on 16 vCPUs (Intel Xeon), summing to 15 min.", "r²SCAN single point, 11 runs: from 11 s (12 atoms, 180 k-points) to 3.8 min (48 atoms, 12 k-points, cell with vacuum) on 16 vCPUs, summing to 18 min.", "r²SCAN single point, 2 runs (12 atoms, 36 k-points, cell with vacuum): 72 s to 1.7 min each on 4 vCPUs (Intel Xeon).", "Together these used 10 vCPU-hours.", "These runs were for 8 cuts of its faces together."]}}